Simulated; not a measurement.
{"formula": "NbCuZn", "space_group": "I4mm", "property": "plasma frequency and Fermi velocity", "method": {"name": "r²SCAN", "program": "The DFT code and BoltzTraP2 26.3.1", "known_error": "In our tests on 28 metals, its plasma frequencies missed the measured ones by 13% in the median and were mostly too high, most of all in the magnets Fe and FeSn, at 1.7 and 2.6 times the measured."}, "notes": ["BoltzTraP2 interpolated the bands from 387 irreducible k-points. The sums over the Fermi surface are at 300 K, without spin–orbit coupling. The plasma frequency is Drude's, unscreened. All electrons are taken to have one mean free path λ, which isn't calculated. Correlations that make electrons heavier are left out."], "values": {"plasma_frequency_eV": 5.79, "rms_fermi_velocity_1e5_m_per_s": 6.14, "resistivity_times_mean_free_path_1e-16_ohm_m2": 9.47, "lowest_plasma_frequency_eV": 4.49, "highest_plasma_frequency_eV": 6.35, "resistivity_times_mean_free_path_along_best_axis_1e-16_ohm_m2": 7.74, "resistivity_times_mean_free_path_along_worst_axis_1e-16_ohm_m2": 17.1}, "structure": {"cell": {"a": 2.806, "c": 10.944}, "sites": [["Nb", "2a", 0, 0, 0], ["Cu", "2a", 0, 0, 0.3245], ["Zn", "2a", 0, 0, 0.6823]], "relaxed_in": "r²SCAN", "starting_structure": "a calculated one from the Alexandria database"}, "ground_state": {"method": "r²SCAN", "program": "dft", "energy_above_hull_meV_per_atom": 59, "magnetic_order": "none"}, "notes_on_the_results": {"notes": ["The plasma frequency is 6.35 eV in the ab plane and 4.49 along c, with a root mean square of 5.79. On their own k-mesh, these sums have 0.49 states per eV and atom at the Fermi level.", "The resistivity times λ is 7.74 × 10⁻¹⁶ Ω m² in the ab plane and 17.1 along c, with a harmonic mean of 9.47."]}, "run_times": {"this_property": ["r²SCAN single point with band energies, 3 runs (3 atoms, 1,125 k-points): from 12 s (bands at 161 k-points) to 16 s (bands at 387 k-points) on 4 vCPUs (AMD EPYC), summing to 42 s.", "BoltzTraP2, band interpolation and Boltzmann transport, 2 runs (3 atoms, 3 bands): 7 s (161 irreducible k-points) and 7 s (387 irreducible k-points) on 4 vCPUs (AMD EPYC).", "Together these used 3.7 vCPU-minutes."]}}